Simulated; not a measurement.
{"formula": "C10H8CdN2O4S", "space_group": "P-42_1m", "property": "orbital make-up of the electronic states", "method": {"name": "r²SCAN+rVV10, with Löwdin's projections of the states", "program": "our DFT code", "known_error": "In our tests on 61 crystals, our DFT code and VASP agreed within 0.05 eV on a centre and 1 point on a share nine times in ten, but another choice of orbitals often changes a share by 10 to 60% of itself, and typically moves a centre by 0.1 eV, or by 0.3 for an early metal's d and 0.7 for a metal's p."}, "notes": ["Our DFT code projects the states on free atoms' orbitals, made orthogonal by Löwdin's method, and our own script averages over energy, so counts and shares are approximate.", "A shell's centre is the mean energy of the middle 80% of its filled states, over all its element's atoms, and its marks are the means around their 10% and 90% points. Its count includes its share of the bonds, so a formally empty shell has one too.", "In our tests against measurement (in arXiv:1505.05245 and arXiv:2007.11150), r²SCAN put the d states of Zn and Cd 1.6 to 3.2 eV too high.", "Energies are from the valence-band top, and states are counted down to −12 eV, or −17 for Cd 4d. A shell may have gaps between its marks, so its centre is a mean and needn't be a level. Weight in a distant band can pull a mark far out, and the centre too.", "The shares of the highest filled and the lowest empty state are means over any states that are degenerate with them. Those within 0.3 eV can differ, since a flatter band nearby can outweigh that state.", "The rest of the states lies in shells that aren't named, such as most elements' outer s, or in no orbital, as between the atoms. Most metals' empty p shells aren't projected on, so their neighbours' counts and shares take in part of that weight.", "The remaining notes are on the crystal's structure and ground state.", "The gap in r²SCAN+rVV10 is typically 20 to 30% too narrow, by our tests."], "caution": "Some of these results are doubtful; see the notes after them.", "structure": {"cell": {"a": 6.857, "c": 11.794}, "sites": [["N", "2c", 0, 0.5, 0.155], ["N", "2c", 0, 0.5, 0.7564], ["H", "4e", 0.2127, 0.7127, 0.164], ["H", "4e", 0.2115, 0.7115, 0.7493], ["H", "4e", 0.2228, 0.7228, 0.3711], ["H", "4e", 0.2224, 0.7224, 0.5397], ["Cd", "2c", 0, 0.5, 0.9592], ["C", "2c", 0, 0.5, 0.3929], ["C", "2c", 0, 0.5, 0.5185], ["C", "4e", 0.1186, 0.6186, 0.2132], ["C", "4e", 0.1183, 0.6183, 0.6985], ["C", "4e", 0.1227, 0.6227, 0.3305], ["C", "4e", 0.1228, 0.6228, 0.5809], ["O", "8f", 0.0166, 0.8268, 0.9256], ["S", "2a", 0, 0, 0]], "relaxed_in": "r²SCAN+rVV10", "starting_structure": "a measured one from the Crystallography Open Database"}, "values": {"filled_shells": {"N 2p": {"electrons_per_atom": 3.6, "centre_eV": -4.58, "lower_mark_eV": -10.1, "upper_mark_eV": -1.5}, "H 1s": {"electrons_per_atom": 0.7, "centre_eV": -6.33, "lower_mark_eV": -10.3, "upper_mark_eV": -3.5}, "Cd 4d": {"electrons_per_atom": 10.0, "centre_eV": -6.07, "lower_mark_eV": -7.2, "upper_mark_eV": -4.3}, "C 2p": {"electrons_per_atom": 2.7, "centre_eV": -5.27, "lower_mark_eV": -9.5, "upper_mark_eV": -1.7}, "O 2p": {"electrons_per_atom": 5.0, "centre_eV": -2.81, "lower_mark_eV": -7.1, "upper_mark_eV": -0.3}, "S 3p": {"electrons_per_atom": 1.2, "centre_eV": -6.01, "lower_mark_eV": -7.3, "upper_mark_eV": -3.5}}, "shares_within_0.3_eV_of_the_valence_band_top_percent": {"O 2p": 90, "Cd 4d": 4, "N 2p": 3, "C 2p": 1, "the rest": 2}, "shares_within_0.3_eV_of_the_conduction_band_bottom_percent": {"C 2p": 70, "N 2p": 26, "the rest": 3}, "shares_of_the_highest_filled_state_percent": {"O 2p": 92, "Cd 4d": 6, "C 2p": 1, "the rest": 1}, "shares_of_the_lowest_empty_state_percent": {"C 2p": 71, "N 2p": 25, "the rest": 4}}, "ground_state": {"method": "r²SCAN+rVV10", "program": "our DFT code", "energy_above_hull_meV_per_atom": 237, "magnetic_order": "none"}, "notes_on_the_results": {"notes": ["What a shell has below the lowest energy that is counted, as in the 2s bands of N, O and F, is left out, so its count can be short. That limit may run through a band here, so the marks and centres of N 2p and H 1s may depend on it."]}, "run_times": {"this_property": ["Our DFT code, r²SCAN+rVV10 single point with density of states (52 atoms, 48 k-points, 320-point k-mesh for the density of states): 89 s on 16 vCPUs (AMD EPYC)."]}}